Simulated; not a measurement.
{"formula": "ScIr3B2", "space_group": "P6/mmm", "property": "relaxed structure and formation energy", "method": {"name": "r²SCAN", "program": "our DFT code", "known_error": "On alloys and other crystals with few anions or none in our tests, it missed measured formation enthalpies by 0.05 eV per atom and volumes by 1.5% on average."}, "notes": ["A learned potential took the relaxation's first steps, and DFT finished it. No distortion of lower symmetry was looked for, except any that an order of spins or orbitals brings, so the crystal may be unstable against one.", "The values with spin–orbit coupling rest on a further run, with no atom moved and the spins started along c. All the others leave it out. In our tests on six compounds, our DFT code and VASP differed by 0.01 eV per atom on average in the coupling's effect on the formation energy.", "The hull is built from a list of measured and predicted phases of these elements, in the same method. Most of those were relaxed by a learned potential and then loosely by DFT, which in a few left the potential's cell as it was.", "In our tests the cohesive energies of 22 transition metals missed by 0.4 eV per atom on average, and a compound carries its elements' errors in proportion.", "The states at the Fermi level are averaged over about 0.1 eV.", "The formation energy is relative to hcp Sc (ferromagnetic in r²SCAN, unlike the real metal; the moments lower it by about 40 meV per atom), fcc Ir and α-rhombohedral B.", "Our list of phases has no other structure of this formula, so none was compared.", "r²SCAN can give a metal moments that are too large, or that the real one lacks, and can choose the wrong order."], "caution": "Some of these results are doubtful; see the notes after them.", "values": {"formation_energy_eV_per_atom": -0.686, "energy_above_hull_meV_per_atom": 57, "cohesive_energy_eV_per_atom": 6.98, "band_gap_eV": 0.0, "states_at_fermi_level_per_eV_per_atom": 0.15, "unenhanced_sommerfeld_coefficient_mJ_per_K2_per_mol_of_atoms": 0.35, "density_g_per_cm3": 13.85, "volume_Å3_per_atom": 12.85, "magnetic_order": "antiferromagnetic", "kind_of_order_is_decided_in_this_method": false, "net_moment_μB_per_formula_unit": 0.0, "formation_energy_with_spin_orbit_eV_per_atom": -0.667, "band_gap_with_spin_orbit_eV": 0.0, "states_at_fermi_level_with_spin_orbit_per_eV_per_atom": 0.15, "dimensions_of_bonding": 3, "is_polar": false, "nearest_neighbours_Å": {"Ir–B": 2.16, "Sc–Sc": 2.9}, "neighbours": {"Sc": "2 Sc at 2.90 Å, 12 Ir at 3.13 Å and 6 B at 3.20 Å", "Ir": "4 B at 2.16 Å, 6 Ir (4 at 2.77 and 2 at 2.90 Å) and 4 Sc at 3.13 Å", "B": "6 Ir at 2.16 Å and 3 Sc at 3.20 Å"}, "lowest_mixture_of_other_formulas": [{"formula": "Sc2Ir5B3", "space_group": "P4/mbm", "share_of_atoms": 0.784, "formation_energy_eV_per_atom": -0.839, "structure_is_from": "our own calculations"}, {"formula": "Ir4B3", "space_group": "Fmm2", "share_of_atoms": 0.137, "formation_energy_eV_per_atom": -0.26, "structure_is_from": "our own calculations"}, {"formula": "ScIr3B4", "space_group": "P6_3/m", "share_of_atoms": 0.078, "formation_energy_eV_per_atom": -0.63, "structure_is_from": "the Materials Project"}], "energy_above_that_mixture_meV_per_atom": 57}, "structure": {"cell": {"a": 5.539, "c": 2.903}, "sites": [["Sc", "1a", 0, 0, 0], ["Ir", "3g", 0.5, 0, 0.5], ["B", "2c", "1/3", "2/3", 0]], "relaxed_in": "r²SCAN", "before_relaxation": {"source": "a calculated one from the Materials Project", "space_group": "P6/mmm", "cell": {"a": 5.43, "c": 3.044}, "sites": [["Sc", "1a", 0, 0, 0], ["Ir", "3g", 0.5, 0, 0.5], ["B", "2c", "1/3", "2/3", 0]]}}, "notes_on_the_results": {"notes": ["The relaxed crystal is itself among the listed phases, one from the Materials Project, and the Materials Project or the COD lists a sample in its space group.", "The magnetic order is undecided, since the lowest states are too close to rank with confidence.", "Its electrons could fill whole bands, but these overlap the next by at least 1.45 eV."]}, "run_times": {"relaxation_and_ground_state": ["Our DFT code, r²SCAN single point, 9 runs: from 3 s (6 atoms, 686 k-points, light settings) to 23 s (12 atoms, 7×7×7 k-mesh, spin-polarised, light settings) on 4 vCPUs, summing to 2.0 min.", "Our DFT code, r²SCAN single point, 4 runs (spin-polarised): from 13 s (12 atoms, 384 k-points, light settings) to 60 s (12 atoms, 850 k-points) on 16 vCPUs (Intel Xeon), summing to 2.2 min.", "Our DFT code, r²SCAN relaxation (6 atoms, 637 k-points, spin-polarised, 5 steps): 12 s on 16 vCPUs (AMD EPYC).", "Our DFT code, r²SCAN single point with band energies (12 atoms, 850 k-points, bands at 251 k-points, spin-polarised): 53 s on 16 vCPUs (Intel Xeon).", "Our DFT code, r²SCAN single point with density of states (12 atoms, 150 k-points, 1,200-point k-mesh for the density of states, spin-polarised): 36 s on 16 vCPUs (Intel Xeon).", "Our DFT code, r²SCAN+SOC single point with density of states (12 atoms, 150 k-points, 1,200-point k-mesh for the density of states): 2.1 min on 16 vCPUs (AMD EPYC).", "Together these used 1.7 vCPU-hours."]}}